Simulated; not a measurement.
{"formula": "Ti2Rh2Au", "space_group": "P4/mbm", "property": "Mössbauer parameters", "of": {"nucleus": "197Au"}, "method": {"name": "r²SCAN", "program": "dft", "known_error": "Those of linear gold(I) were 11 to 38% too small, and those of square-planar gold(III) up to 1.9 mm/s off, most of all where the measured one is near zero."}, "notes": ["Spin–orbit coupling is left out, which can move the gradients at and beside Au. In our tests it moved some heavy elements' by next to nothing, and Bi's in Bi₂Se₃ by over half."], "values": {"sites": {"Au": {"isomer_shift_mm_per_s": null, "quadrupole_splitting_mm_per_s": 2.16, "Vzz_1e21_V_per_m2": 20.3, "asymmetry": 0, "Vzz_axis": "along c (towards a neighbouring Au)"}}}, "structure": {"cell": {"a": 7.261, "c": 2.95}, "sites": [["Ti", "4g", 0.1627, 0.6627, 0], ["Rh", "4h", 0.3639, 0.8639, 0.5], ["Au", "2b", 0, 0, 0.5]], "relaxed_in": "r²SCAN", "starting_structure": "a calculated one from the Alexandria database"}, "ground_state": {"method": "r²SCAN", "program": "dft", "energy_above_hull_meV_per_atom": 57, "magnetic_order": "none"}, "notes_on_the_results": {"notes": ["The parameters are for atoms at rest. Velocities are for the γ ray of 77.3 keV. The splitting has the sign of eQVzz, for the ground level's tabulated quadrupole moment Q of +547 mb (Stone, IAEA, INDC(NDS)-0833, 2021).", "At Au the isomer shift comes out as +2.41 mm/s.", "By Löwdin's projections in the DFT code, Au's d orbitals hold 9.64 electrons, and dxy + dx²−y² − (dxz + dyz)/2 − dz² is −0.07, with z along the axis of Vzz. These counts move charge from anions to cations, so they compare only between sites with like neighbours, and to about 0.03 electron. A positive imbalance makes Vzz more positive, but uneven p orbitals, which aren't counted, often outweigh it.", "The isomer shift is against a source in Pt, from the density at the nucleus by a straight line that is fitted to the measured shifts of 12 sites. It misses those by nearly a fifth of their range, so the shift isn't given as a value."]}, "run_times": {"this_property": ["r²SCAN single point with electric field gradients (10 atoms, 2,432 k-points): 1.8 min on 4 vCPUs (Intel Xeon).", "r²SCAN single point with electric field gradients on a coarser k-mesh as a check (10 atoms, 1,200 k-points): 21 s on 4 vCPUs (AMD EPYC).", "r²SCAN single point (10 atoms, 550 k-points): 24 s on 4 vCPUs (AMD EPYC).", "Together these used 10 vCPU-minutes."]}}